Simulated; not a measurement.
{"formula": "Ni9SnSb2", "space_group": "P4/mmm", "property": "plasma frequency and Fermi velocity", "method": {"name": "r²SCAN", "program": "The DFT code and BoltzTraP2 26.3.1", "known_error": "In our tests on 28 metals, its plasma frequencies missed the measured ones by 13% in the median and were mostly too high, most of all in the magnets Fe and FeSn, at 1.7 and 2.6 times the measured."}, "notes": ["BoltzTraP2 interpolated the bands from 355 irreducible k-points. The sums over the Fermi surface are at 300 K, without spin–orbit coupling. The plasma frequency is Drude's, unscreened. All electrons are taken to have one mean free path λ, which isn't calculated. Correlations that make electrons heavier are left out."], "structure": {"cell": {"a": 3.691, "c": 11.057}, "sites": [["Ni", "1a", 0, 0, 0], ["Ni", "2e", 0, 0.5, 0.5], ["Ni", "2g", 0, 0, 0.335], ["Ni", "4i", 0, 0.5, 0.168], ["Sn", "1c", 0.5, 0.5, 0], ["Sb", "2h", 0.5, 0.5, 0.3327]], "relaxed_in": "r²SCAN", "starting_structure": "a calculated one from the Alexandria database"}, "values": {"plasma_frequency_eV": 3.29, "rms_fermi_velocity_1e5_m_per_s": 2.88, "resistivity_times_mean_free_path_1e-16_ohm_m2": 14.5, "lowest_plasma_frequency_eV": 2.86, "highest_plasma_frequency_eV": 3.49, "resistivity_times_mean_free_path_along_best_axis_1e-16_ohm_m2": 12.6, "resistivity_times_mean_free_path_along_worst_axis_1e-16_ohm_m2": 20.7}, "ground_state": {"method": "r²SCAN", "program": "dft", "energy_above_hull_meV_per_atom": 22, "magnetic_order": "none"}, "notes_on_the_results": {"notes": ["The plasma frequency is 3.49 eV in the ab plane and 2.86 along c, with a root mean square of 3.29. On their own k-mesh, these sums have 0.63 states per eV and atom at the Fermi level.", "The resistivity times λ is 12.6 × 10⁻¹⁶ Ω m² in the ab plane and 20.7 along c, with a harmonic mean of 14.5."]}, "run_times": {"this_property": ["r²SCAN single point with band energies (12 atoms, 288 k-points, bands at 60 k-points): 27 s on 4 vCPUs (AMD EPYC).", "r²SCAN single point with band energies, 4 runs (12 atoms, 288 k-points): from 14 s (bands at 140 k-points) to 23 s (bands at 320 k-points) on 16 vCPUs (AMD EPYC), summing to 77 s.", "BoltzTraP2, band interpolation and Boltzmann transport, 3 runs (12 atoms, 10 bands): from 4 s (60 irreducible k-points) to 5 s (355 irreducible k-points) on 4 vCPUs (Intel Xeon), summing to 13 s.", "Together these used 23 vCPU-minutes."]}}